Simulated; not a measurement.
{"formula": "Ce3NS3", "space_group": "Pnma", "property": "a calculation that gave no result", "of": {"calculation": "a slab", "settings": {"faces": 3, "most_electrons": 2100, "hybrid_electrons": 1200, "states": true, "thickness": 12, "hybrid": false}, "face": "(1 0 1)"}, "method": {"name": "a slab, for the crystal as relaxed in r²SCAN", "program": "dft"}, "notes": ["The remaining notes are on the crystal's structure and ground state.", "r²SCAN leaves the 4f electron of trivalent Ce at the Fermi level, which can make an insulator a metal. A partly filled 4f shell has several states in r²SCAN, and a calculation can end in one that is up to 0.1 eV per atom above the lowest.", "r²SCAN can give a metal moments that are too large, or that the real one lacks, and can choose the wrong order."], "caution": "The crystal's structure or ground state is in some doubt; see the notes after the results.", "structure": {"cell": {"a": 12.252, "b": 4.061, "c": 13.082}, "sites": [["Ce", "4c", 0.0394, 0.25, 0.1507], ["Ce", "4c", 0.0847, 0.25, 0.6268], ["Ce", "4c", 0.2242, 0.25, 0.8668], ["N", "4c", 0.0485, 0.25, 0.7976], ["S", "4c", 0.0812, 0.25, 0.3924], ["S", "4c", 0.2705, 0.25, 0.2003], ["S", "4c", 0.3623, 0.25, 0.499]], "relaxed_in": "r²SCAN", "starting_structure": "a calculated one from the Materials Project"}, "ground_state": {"method": "r²SCAN", "program": "dft", "energy_above_hull_meV_per_atom": 0, "magnetic_order": "ferromagnetic", "kind_of_order_is_decided_in_this_method": false}, "notes_on_the_results": {"notes": ["The slab of (1 0 1) gave no values. A run needed more time or memory than it was given.", "The remaining notes are on the crystal's structure and ground state.", "The magnetic order is undecided, since the lowest states are too close to rank with confidence."]}, "run_times": {"this_calculation": ["The learned potential PET-OMat, first guess at the structure, which DFT may not use (28 atoms): 12 s on 4 vCPUs (AMD EPYC).", "The learned potential PET-OMat, screening and relaxations of candidate slabs, 4 runs: from 32 s (at most 96 atoms, 1 face) to 3.6 min (at most 96 atoms, 13 faces) on 16 vCPUs (Intel Xeon), summing to 6.7 min.", "r²SCAN relaxation in a fixed cell, with its SCF unconverged, 4 runs (27 k-points, spin-polarised, cell with vacuum): from 7.7 min (28 atoms) to 84 min (56 atoms) on 16 vCPUs (AMD EPYC), summing to 2.8 h.", "r²SCAN relaxation in a fixed cell, 2 runs (28 atoms, 27 k-points, spin-polarised, cell with vacuum): 33 min (6 steps) and 49 min (8 steps) on 32 vCPUs (AMD EPYC).", "r²SCAN single point, with its SCF unconverged, 2 runs (28 atoms, 70 k-points, spin-polarised, cell with vacuum): 18 to 36 min each on 16 vCPUs (AMD EPYC).", "r²SCAN single point, 2 runs (28 atoms, 70 k-points, spin-polarised, cell with vacuum): 30 to 42 min each on 32 vCPUs (AMD EPYC).", "r²SCAN single point, 2 runs (28 atoms, spin-polarised): 19 min (350 k-points) and 23 min (420 k-points) on 16 vCPUs (AMD EPYC).", "r²SCAN relaxation in a fixed cell, out of memory (56 atoms, 27 k-points, spin-polarised, cell with vacuum): 2 s on 32 vCPUs (AMD EPYC).", "Together these used 154 vCPU-hours."]}}